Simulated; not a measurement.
{"formula": "Mn2(PO4)F", "space_group": "C2/c", "property": "phonon spectrum", "method": {"name": "harmonic phonons by finite displacements in r²SCAN+U", "program": "The DFT code for the forces and phonopy 4.13 for the interpolation, with our own scripts for the force constants and sums", "known_error": "In our tests of r²SCAN on magnetic insulators, mostly with a U, the highest optical frequency at Γ, without any longitudinal shift, was typically 1% from the measured one and at worst 35% (17 crystals), and the entropy, which lacks the spins' part, up to 22% too low (4)."}, "notes": ["The force constants are from frozen waves at 6 distinct wavevectors, on a superlattice that is at least 13 Å across.", "The LO–TO splitting is from Born charges and ε∞ found by perturbation theory with PBEsol+U, on the crystal as relaxed in PBEsol+U, with a U of 3.9 eV on Mn, so the longitudinal modes and the highest frequency are less sure than the rest.", "The optical frequencies at Γ are without the shift of the longitudinal modes.", "The sums over the modes are given whether or not the crystal survives to each temperature, and leave out anharmonicity, thermal expansion and the spins' part.", "The forces are those of its calculated ferrimagnetic order at 0 K.", "An instability between the calculated wavevectors could be missed, as could a weak one to a uniform strain.", "The Debye temperature is that of a Debye spectrum with the same mean frequency, and can lie far from the usual one, which rests on the sound waves.", "The dispersion's lines are in the reciprocal axes of the conventional cell, and run from Γ up to the wave that doubles the primitive cell. A point with * is interpolated, which is least sure for the lowest branches, and can make a real mode imaginary. At ζ = 0 the longitudinal modes have their shift for that direction. Only the lowest and the highest modes are listed, and … stands for the rest.", "Wavevectors q are in the reciprocal axes of the conventional cell.", "The remaining notes are on the crystal's structure and ground state.", "In our tests on oxides of divalent Mn or Ni, the gap in r²SCAN with a U was mostly too narrow, by up to 1.8 eV.", "r²SCAN+U can choose the wrong magnetic order, or give one to a crystal that really has none."], "values": {"has_imaginary_modes": false, "highest_frequency_cm-1": 1129, "optical_frequencies_at_gamma_cm-1": [40, 85, 86, 89, 93, 107, 112, 115, 117, 125, 136, 138, 138, 139, 147, 148, 148, 155, 156, 170, 173, 173, 178, 182, 183, 188, 191, 195, 195, 195, 202, 210, 210, 219, 219, 231, 237, 240, 242, 252, 252, 261, 270, 276, 280, 291, 305, 308, 319, 324, 325, 340, 346, 365, 383, 396, 400, 413, 419, 420, 428, 446, 461, 476, 494, 559, 562, 566, 571, 577, 584, 587, 587, 594, 602, 608, 614, 957, 961, 968, 970, 1008, 1009, 1014, 1016, 1021, 1025, 1035, 1045, 1047, 1064, 1071, 1114], "highest_longitudinal_frequency_at_gamma_cm-1": 1126, "frequencies_at_zone_boundary_cm-1": {"q = (1/2, 1/2, 0)": [43, 66, 69, 75, 93, 100, 106, 107, 112, 113, 120, 124, 131, 138, 140, 143, 146, 147, 153, 156, 160, 167, 168, 172, 178, 181, 187, 188, 196, 197, 200, 207, 209, 209, 216, 220, 222, 224, 233, 234, 238, 242, 249, 251, 252, 256, 276, 278, 292, 294, 305, 310, 317, 324, 329, 334, 379, 380, 401, 402, 414, 423, 426, 430, 458, 462, 479, 481, 558, 559, 569, 575, 582, 584, 592, 593, 595, 596, 617, 618, 962, 964, 966, 971, 1004, 1009, 1014, 1019, 1022, 1029, 1033, 1064, 1073, 1084, 1101, 1106], "q = (0, 0, 1/2)": [57, 57, 64, 64, 96, 96, 97, 97, 101, 101, 111, 111, 129, 129, 134, 134, 143, 143, 152, 152, 163, 163, 169, 169, 175, 175, 181, 181, 191, 191, 197, 197, 207, 207, 211, 211, 215, 215, 225, 225, 240, 240, 247, 247, 272, 272, 280, 280, 309, 309, 324, 324, 328, 328, 344, 344, 382, 382, 397, 397, 414, 414, 428, 428, 453, 453, 486, 486, 561, 561, 568, 568, 586, 586, 587, 587, 606, 606, 608, 608, 963, 963, 966, 966, 1016, 1016, 1021, 1021, 1027, 1027, 1039, 1039, 1069, 1069, 1109, 1109], "q = (1, 0, 0)": [59, 74, 74, 82, 88, 93, 95, 100, 106, 106, 110, 116, 121, 124, 129, 130, 137, 137, 140, 146, 155, 164, 165, 168, 176, 177, 178, 178, 187, 195, 198, 201, 204, 205, 209, 215, 215, 224, 226, 244, 252, 256, 259, 260, 262, 271, 275, 278, 290, 291, 304, 315, 333, 334, 341, 342, 378, 388, 390, 395, 412, 421, 435, 436, 446, 469, 474, 499, 559, 575, 575, 577, 578, 581, 581, 587, 595, 602, 606, 613, 963, 964, 964, 965, 1012, 1017, 1018, 1027, 1027, 1031, 1035, 1037, 1051, 1085, 1094, 1129], "q = (1/2, 1/2, 1/2)": [62, 66, 80, 86, 94, 101, 107, 108, 113, 113, 117, 117, 127, 128, 136, 138, 149, 150, 157, 159, 160, 166, 166, 171, 173, 179, 189, 190, 195, 198, 199, 201, 208, 208, 218, 219, 224, 225, 234, 235, 239, 240, 242, 249, 252, 260, 277, 279, 294, 296, 307, 308, 310, 324, 332, 340, 379, 390, 393, 399, 417, 421, 423, 433, 460, 461, 476, 478, 558, 560, 574, 574, 580, 581, 584, 589, 601, 607, 614, 620, 962, 964, 967, 970, 1003, 1008, 1013, 1019, 1023, 1037, 1039, 1047, 1085, 1085, 1086, 1114], "q = (1, 0, 1/2)": [63, 63, 72, 72, 90, 90, 96, 96, 113, 113, 116, 116, 120, 120, 127, 127, 140, 140, 146, 146, 151, 151, 162, 162, 168, 168, 187, 187, 191, 191, 194, 194, 200, 200, 204, 204, 222, 222, 240, 240, 251, 251, 257, 257, 276, 276, 279, 279, 296, 296, 311, 311, 324, 324, 345, 345, 390, 390, 390, 390, 418, 418, 430, 430, 454, 454, 490, 490, 562, 562, 577, 577, 579, 579, 584, 584, 604, 604, 611, 611, 959, 959, 969, 969, 1009, 1009, 1013, 1013, 1025, 1025, 1039, 1039, 1083, 1083, 1110, 1110]}, "dispersion_cm-1": {"(ζ, 0, 0)": {"ζ = 0": [0, 0, 0, 61, 85, 86, 89, 95, 107, 112, 115, 117, 125, 136, 138, 139, 139, "…", 1045, 1064, 1071, 1114, 1120], "ζ = 1/2*": [45, 51, 62, 75, 87, 90, 95, 98, 101, 107, 114, 118, 123, 127, 127, "…", 1043, 1058, 1078, 1105, 1125], "ζ = 1": [59, 74, 74, 82, 88, 93, 95, 100, 106, 106, 110, 116, 121, 124, 129, "…", 1037, 1051, 1085, 1094, 1129]}, "(0, ζ, 0)": {"ζ = 0": [0, 0, 0, 40, 85, 86, 90, 93, 107, 112, 117, 123, 125, 136, 138, 139, 139, "…", 1047, 1064, 1071, 1100, 1114], "ζ = 1/2*": [42, 67, 77, 79, 84, 91, 100, 104, 115, 118, 125, 127, 133, 134, 138, "…", 1044, 1079, 1086, 1094, 1111], "ζ = 1": [59, 74, 74, 82, 88, 93, 95, 100, 106, 106, 110, 116, 121, 124, 129, "…", 1037, 1051, 1085, 1094, 1129]}, "(0, 0, ζ)": {"ζ = 0": [0, 0, 0, 63, 85, 86, 89, 93, 107, 112, 115, 117, 125, 136, 139, 139, 143, "…", 1047, 1064, 1071, 1097, 1114], "ζ = 1/4*": [31, 32, 62, 75, 78, 83, 94, 96, 101, 108, 116, 119, 121, 133, 135, "…", 1043, 1066, 1071, 1101, 1113], "ζ = 1/2": [57, 57, 64, 64, 97, 97, 97, 97, 101, 101, 111, 111, 129, 129, 134, 134, 143, 143, 152, 152, 163, 163, 169, 169, 175, 175, 181, 181, 191, 191, "…", 1021, 1021, 1027, 1027, 1039, 1039, 1069, 1069, 1109, 1109]}}, "density_of_states": {"bin_width_cm-1": 100, "percent_of_modes": [7, 26, 19, 11, 9, 9, 3, 0, 0, 4, 11, 2]}, "mean_frequency_cm-1": 410, "mean_frequency_by_element_cm-1": {"Mn": 187, "P": 645, "O": 504, "F": 244}, "debye_temperature_of_the_mean_frequency_K": 786, "widest_gap_cm-1": 336, "branch_groups": [{"branches": 68, "range_cm-1": [0, 499], "kinetic_energy_percent": {"O": 41, "Mn": 35, "F": 18}}, {"branches": 12, "range_cm-1": [557, 621], "kinetic_energy_percent": {"O": 76, "P": 22}}, {"branches": 4, "range_cm-1": [957, 971], "kinetic_energy_percent": {"O": 99}}, {"branches": 12, "range_cm-1": [1002, 1129], "kinetic_energy_percent": {"O": 58, "P": 41}}], "zero_point_energy_meV_per_atom": 76.2, "vibrational_free_energy_meV_per_atom": {"50 K": 76, "100 K": 74, "200 K": 65, "298 K": 48, "600 K": -39, "1000 K": -207}, "vibrational_entropy_J_per_K_mol_atoms": {"50 K": 1.3, "100 K": 5.2, "200 K": 13.3, "298 K": 19.9, "600 K": 34.1, "1000 K": 46.0}, "isochoric_heat_capacity_J_per_K_mol_atoms": {"50 K": 3.2, "100 K": 8.5, "200 K": 14.7, "298 K": 18.0, "600 K": 22.3, "1000 K": 23.9}, "isochoric_specific_heat_at_298_K_J_per_g_K": 0.645, "mean_on_site_force_constant_N_per_m": {"Mn": 142, "P": 1008, "O": 335, "F": 81}, "rms_displacement_along_one_axis_at_298_K_Å": {"Mn": 0.091, "P": 0.07, "O": 0.096, "F": 0.13}, "rms_displacement_along_one_axis_at_0_K_Å": {"Mn": 0.046, "P": 0.04, "O": 0.059, "F": 0.07}, "rms_displacement_by_axis_at_298_K_Å": {"Mn": {"a": 0.089, "b": 0.095, "c": 0.085}, "P": {"a": 0.073, "b": 0.069, "c": 0.071}, "O": {"a": 0.102, "b": 0.096, "c": 0.096}, "F": {"a": 0.095, "b": 0.146, "c": 0.132}}}, "structure": {"cell": {"a": 13.455, "b": 6.519, "c": 10.133, "beta": 120.19}, "sites": [["Mn", "8f", 0.0554, 0.2345, 0.4951], ["Mn", "8f", 0.1555, 0.3964, 0.8507], ["P", "8f", 0.1757, 0.0935, 0.3064], ["O", "8f", 0.0839, 0.0356, 0.1422], ["O", "8f", 0.1325, 0.2814, 0.3559], ["O", "8f", 0.1936, 0.0829, 0.9174], ["O", "8f", 0.2105, 0.3554, 0.6879], ["F", "8f", 0.0137, 0.4059, 0.8916]], "relaxed_in": "r²SCAN+U (U = 1.7 eV on Mn)", "starting_structure": "a measured one from the Crystallography Open Database"}, "ground_state": {"method": "r²SCAN+U", "program": "dft", "energy_above_hull_meV_per_atom": 0, "magnetic_order": "ferrimagnetic"}, "notes_on_the_results": {"notes": ["The zone's boundary is listed only where a wave doubles the cell. The softest mode there has 68% of its kinetic energy on F and 25% on Mn. F moves furthest.", "The remaining notes are on the crystal's structure and ground state.", "Its opposed Mn moments are equal, as in an antiferromagnet, and it counts as ferrimagnetic only because no symmetry relates their sites."]}, "run_times": {"this_property": ["r²SCAN+U single point, 218 runs (spin-polarised): from 18 s (32 atoms, 32 k-points) to 2.3 min (64 atoms, 16 k-points) on 16 vCPUs, summing to 2.8 h.", "PBEsol+U single point (32 atoms, 30 k-points, spin-polarised): 23 s on 4 vCPUs (AMD EPYC).", "PBEsol+U single point (32 atoms, 108 k-points, spin-polarised): 24 s on 16 vCPUs (AMD EPYC).", "PBEsol+U relaxation (32 atoms, 30 k-points, spin-polarised, 5 steps): 20 s on 16 vCPUs (AMD EPYC).", "PBEsol+U single point with band energies, 2 runs (32 atoms, 108 k-points, spin-polarised): 32 s (bands at 22 k-points) and 37 s (bands at 64 k-points) on 16 vCPUs (AMD EPYC).", "PBEsol+U DFPT permittivity and Born charges with their ground state (32 atoms, 30 k-points, further k-points of its own for the field's response, spin-polarised): 2.0 min on 16 vCPUs (AMD EPYC).", "phonopy, phonon spectrum and thermal properties from given force constants (32 atoms): 18 s on 4 vCPUs (AMD EPYC).", "phonopy, phonon density of states from given force constants (32 atoms): 9 s on 4 vCPUs (AMD EPYC).", "phonopy, phonon dispersion from given force constants (32 atoms): 2 s on 4 vCPUs (AMD EPYC).", "Together these used 45 vCPU-hours."]}}